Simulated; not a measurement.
{"formula": "La3Ir2Zn4", "space_group": "C2/m", "property": "orbital make-up of the electronic states", "method": {"name": "r²SCAN, with Löwdin's projections of the states", "program": "our DFT code", "known_error": "In our tests on 61 crystals, our DFT code and VASP agreed within 0.05 eV on a centre and 1 point on a share nine times in ten, but another choice of orbitals often changes a share by 10 to 60% of itself, and typically moves a centre by 0.1 eV, or by 0.3 for an early metal's d and 0.7 for a metal's p."}, "notes": ["Our DFT code projects the states on free atoms' orbitals, made orthogonal by Löwdin's method, and our own script averages over energy, so counts and shares are approximate.", "A shell's centre is the mean energy of the middle 80% of its filled states, over all its element's atoms, and its marks are the means around their 10% and 90% points. Its count includes its share of the bonds, so a formally empty shell has one too.", "In our tests against measurement (in arXiv:1505.05245 and arXiv:2007.11150), r²SCAN put the d states of Zn and Cd 1.6 to 3.2 eV too high.", "Energies are from the Fermi level, and states are counted down to −12 eV, or −17 for La 5d and Zn 3d. A shell may have gaps between its marks, so its centre is a mean and needn't be a level. Weight in a distant band can pull a mark far out, and the centre too.", "Densities of states are of both spins, and are converged to about 5%, except beside narrow peaks and in dips. Those at the Fermi level are averaged over about 0.1 eV, so beside a steep edge they take in its tail.", "The rest of the states lies in shells that aren't named, such as most elements' outer s, or in no orbital, as between the atoms. Most metals' empty p shells aren't projected on, so their neighbours' counts and shares take in part of that weight.", "The d shell of La is wide enough to take in part of the neighbours' states, so its weight in the filled states and at the Fermi level can be too high.", "The f shell of La is empty in the free atom, so its count is mixed in from other states, and its weight in the filled states and at the Fermi level depends much on the projection.", "These states are calculated without spin–orbit coupling, which would split Ir 5d."], "structure": {"cell": {"a": 11.528, "b": 4.24, "c": 8.695, "beta": 110.25}, "sites": [["La", "2a", 0, 0, 0], ["La", "4i", 0.3144, 0, 0.3524], ["Ir", "4i", 0.3884, 0, 0.7311], ["Zn", "4i", 0.0345, 0, 0.372], ["Zn", "4i", 0.2785, 0, 0.9438]], "relaxed_in": "r²SCAN", "starting_structure": "a calculated one from the Alexandria database"}, "values": {"filled_shells": {"La 5d": {"electrons_per_atom": 2.5, "centre_eV": -2.43, "lower_mark_eV": -5.5, "upper_mark_eV": -0.3}, "La 4f": {"electrons_per_atom": 0.2, "centre_eV": -1.78, "lower_mark_eV": -4.1, "upper_mark_eV": -0.2}, "Ir 5d": {"electrons_per_atom": 8.2, "centre_eV": -2.36, "lower_mark_eV": -3.6, "upper_mark_eV": -1.5}, "Zn 3d": {"electrons_per_atom": 9.9, "centre_eV": -7.43, "lower_mark_eV": -7.7, "upper_mark_eV": -7.1}}, "states_at_the_fermi_level_per_eV_per_atom": 0.63, "mean_states_per_eV_per_atom_in_ranges_from_the_fermi_level": {"−1.5 to 0 eV": 0.47, "−0.3 to 0 eV": 0.61, "0 to 0.3 eV": 0.64, "0 to 1.5 eV": 0.74}, "shares_at_the_fermi_level_percent": {"La 5d": 48, "Ir 5d": 12, "La 4f": 5, "Zn 3d": 1, "the rest": 35}, "states_at_the_fermi_level_per_eV_per_atom_of_its_element": {"La 5d": 0.91, "La 4f": 0.1, "Ir 5d": 0.33, "Zn 3d": 0.01}}, "ground_state": {"method": "r²SCAN", "program": "our DFT code", "energy_above_hull_meV_per_atom": 18, "magnetic_order": "none"}, "notes_on_the_results": {"notes": ["Within 1.5 eV of the Fermi level the density of states, per eV and atom and averaged over about 0.1 eV, is highest (0.93) at +1.15 eV. Within 1.5 eV of the Fermi level it is lowest (0.32) at −0.80 eV."]}, "run_times": {"this_property": ["Our DFT code, r²SCAN single point with density of states (9 atoms, 405 k-points, 2,312-point k-mesh for the density of states): 48 s on 16 vCPUs (AMD EPYC)."]}}